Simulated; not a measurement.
{"formula": "Zn5Te4S", "space_group": "Imm2", "property": "band gap", "method": {"name": "HSE06, without phonons or spin–orbit coupling, but for the values that name the coupling", "program": "dft", "known_error": "In our tests on 150 semiconductors to which it gave 1 to 4 eV, HSE06 missed the measured gap by 0.3 eV on average, and was up to about 1 eV too narrow in ionic ones."}, "notes": ["The change that spin–orbit coupling makes to the gap is from HSE06 made self-consistent with it.", "In our tests on 16 gaps under 4 eV, HSE06 with the coupling was 0.2 eV narrower than measured on average, and it can be 1 eV narrower in an ionic crystal.", "Coordinates of k are in the reciprocal axes of the conventional cell."], "values": {"band_gap_eV": 1.97, "gap_type": "indirect, but nearly direct", "valence_top_at": "zone-boundary point k = (0, 1, 0)", "conduction_bottom_at": "Γ", "least_direct_gap_eV": 1.99, "least_direct_gap_at": "Γ", "band_gap_with_spin_orbit_eV": 1.8, "gap_type_with_spin_orbit": "direct, or nearly so", "least_direct_gap_with_spin_orbit_eV": 1.8}, "structure": {"cell": {"a": 4.204, "b": 21.063, "c": 5.909}, "sites": [["Zn", "2a", 0, 0, 0], ["Zn", "4d", 0, 0.2007, 0.0523], ["Zn", "4d", 0, 0.4112, 0.0538], ["Te", "4d", 0, 0.0953, 0.2894], ["Te", "4d", 0, 0.3047, 0.2916], ["S", "2b", 0, 0.5, 0.2929]], "relaxed_in": "r²SCAN+rVV10", "starting_structure": "a calculated one, made by putting other elements into a structure from the Materials Project or the Crystallography Open Database and relaxing it with the learned potential PET-OMat"}, "ground_state": {"method": "r²SCAN+rVV10", "program": "dft", "energy_above_hull_meV_per_atom": 30, "band_gap_eV": 1.47, "band_gap_with_spin_orbit_eV": 1.31, "magnetic_order": "none"}, "notes_on_the_results": {"notes": ["At their nearest, the two edges' k-points lie 0.30 Å⁻¹ apart."]}, "run_times": {"this_property": ["HSE06 single point with band energies, 2 runs (10 atoms, bands at 1 k-point): 45 s (15 k-points) and 1.9 min (64 k-points) on 16 vCPUs.", "HSE06+SOC single point with band energies (10 atoms, 15 k-points, bands at 1 k-point): 2.4 min on 16 vCPUs (AMD EPYC).", "Together these used 80 vCPU-minutes."]}}